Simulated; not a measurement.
{"formula": "Cd(HF)(AsF6)2", "space_group": "P2_1/c", "property": "point defect", "of": {"defect": "Eu on Cd's site"}, "method": {"name": "r²SCAN supercell at one k-point, searched from several starting structures in PBEsol, corrected for its size, and set against HSE06's band edges", "program": "VASP 6.6.1, with our DFT code for the band edges and the permittivity, and pydefect 0.10.1 for the correction", "known_error": "Levels of a 4f shell weren't checked against measurement, but in r²SCAN Eu's lay 1.1 and 2.9 eV nearer the valence band, in two crystals, than an empirical model of spectra puts them; formation energies were 0.5 eV off for Schottky and Frenkel pairs, nearly all in halides, and a like calculation of neutral oxygen vacancies was 0.8 eV off."}, "notes": ["Each charge's spin was set by Hund's rule. Only the nearest neighbours are listed, so longer bonds may be left out.", "The remaining notes are on the crystal's structure and ground state.", "The gap of a halide in r²SCAN is typically 25 to 35% too narrow, by our tests."], "caution": "Some of these results are doubtful; see the notes after them.", "structure": {"cell": {"a": 9.411, "b": 9.345, "c": 10.562, "beta": 104.02}, "sites": [["Cd", "4e", 0.2571, 0.1718, 0.0111], ["As", "4e", 0.0036, 0.6252, 0.2986], ["As", "4e", 0.4919, 0.6667, 0.6766], ["H", "4e", 0.1876, 0.036, 0.5941], ["F", "4e", 0.0476, 0.2249, 0.0756], ["F", "4e", 0.0487, 0.5252, 0.176], ["F", "4e", 0.1054, 0.2588, 0.8166], ["F", "4e", 0.1063, 0.5118, 0.4203], ["F", "4e", 0.1485, 0.0214, 0.2054], ["F", "4e", 0.1502, 0.7341, 0.3126], ["F", "4e", 0.2402, 0.0773, 0.5381], ["F", "4e", 0.3452, 0.723, 0.1569], ["F", "4e", 0.3497, 0.0654, 0.8178], ["F", "4e", 0.3896, 0.5407, 0.5676], ["F", "4e", 0.3954, 0.2069, 0.2201], ["F", "4e", 0.4582, 0.5799, 0.807], ["F", "4e", 0.4621, 0.253, 0.9587]], "relaxed_in": "r²SCAN", "starting_structure": "a measured one from the Crystallography Open Database"}, "values": {"stable_charges": null, "transition_levels": null, "formation_energy_with_fermi_level_at_valence_band_top_eV": null, "formation_energy_with_fermi_level_in_mid_gap_eV": null}, "ground_state": {"method": "r²SCAN", "program": "our DFT code", "energy_above_hull_meV_per_atom": 0, "magnetic_order": "none"}, "notes_on_the_results": {"notes": ["Charges from +3 to −3 were calculated, in a supercell of 68 atoms whose images lie 9.3 Å apart. There, at one mean-value k-point, away from Γ, VASP relaxed 25 defect structures with PBEsol, and then, with r²SCAN, the best at each charge that the defect held. A relaxation stops, often at its first step in the second functional, once it is predicted to gain under 4 meV more in the first or 8 meV in the second, and that gain is counted. One that runs out of steps may have up to 50 meV left. The size correction (after Kumagai and Oba) uses a static permittivity taken as 4.4 to 8.2 by axis. In our DFT code's perturbation theory with r²SCAN a polar vibration is too near zero in frequency to fix the permittivity, and that vibration is taken as real and very soft.", "The band edges are HSE06's, by our DFT code, 7.0 eV apart. Aligned by the mean electrostatic potential, HSE06's valence-band top lies 1.16 eV below r²SCAN's, and its conduction-band bottom 0.47 eV above r²SCAN's, whose gap is 5.35 eV with the supercell's settings. Unless it is said below, a deep level stays put while those edges move, so its depth changes by that edge's shift.", "The defect's levels aren't settled, since at a charge of +2 a run didn't finish or didn't settle, and at a charge of −2 and −3 the whole cell rearranged. Started from the same rearrangement, the perfect supercell gains nothing that matters in PBEsol, so the rearrangement is the defect's own, and reaches too far for this cell.", "The study goes on without counting those runs of the defect, so none of the numbers below is settled. That leaves no calculated state at a charge of +2, −2 and −3, though one there may be stable. It may lie far lower, so any formation energy below may be far too high, and any charge beyond those that were calculated is a guess. As the Fermi level rises through the gap, the defect's charge goes from +1 to 0, then −1. (+1/0) lies 4.54 eV above the valence-band top and 2.45 eV below the conduction-band bottom. (0/−1) lies 6.75 eV above the valence-band top and 0.24 eV below the conduction-band bottom.", "At a charge of +1, with six unpaired electrons and 99% of the atoms' spin on one Eu, it has 9 F at 2.30 to 2.58 Å, where Cd had 8 F at 2.26 to 2.60 Å. At a charge of 0, with seven unpaired electrons and 97% of the atoms' spin on one Eu, it has 9 F at 2.41 to 2.63 Å, where Cd had 8 F at 2.26 to 2.60 Å. At a charge of −1, with eight unpaired electrons and 85% of the atoms' spin on one Eu, it has 9 F at 2.40 to 2.74 Å, where Cd had 8 F at 2.26 to 2.60 Å.", "Formation energy, not settled: −1.12 eV with the Fermi level in mid-gap (−4.61 eV at the valence-band top and −0.31 eV at the conduction-band bottom), under the conditions of growth that favour the defect most, with chemical potentials, counted from the elements at 0 K, of −9.63 eV for Eu and −4.16 eV for Cd, in equilibrium with solid As₂F₈ (structure by analogy), solid EuF₃ from the Materials Project and solid AsHF₆ from our own calculations. Where the energy is below zero, the defect would form until it had moved the Fermi level.", "At a charge of 0 the defect can capture a hole from the valence-band top, which frees 4.54 eV. Its luminescence isn't settled, since its levels aren't, so these numbers are only for information. The atoms then move, by 4.6 amu^½ Å in mass-weighted distance, and give 1.00 eV to phonons, so the emission peaks at 3.54 eV. Of that relaxation, 0.55 eV is the correction for the cell's size, mostly for the ions' polarisation beyond it. The motion and its forces are only those within the cell. By the forces that set off that motion, the phonons' mean energy is 59 meV, and so the Huang–Rhys factor is 17. That makes the band 0.57 eV wide at half its height in the cold, and 0.63 eV at 300 K. The two states' parabolas cross 3.2 eV up, which is the classical barrier to capture without light. Any error in HSE06's gap passes into these energies.", "At a charge of +2, −2 and −3 at least one starting structure didn't settle, or rearranged the whole cell, and is left out. Where Eu has a partly filled d or f shell, its levels are less sure, since r²SCAN misplaces such a shell. Spin–orbit coupling is left out, though it is strong in the f shell of Eu. (0/−1) lies inside r²SCAN's own conduction band, and is in the gap only if it really stays put while that edge moves to HSE06's.", "These further numbers aren't settled. States at a charge of −2 and −3 aren't counted, since the whole cell rearranged. If they are counted, then by r²SCAN's own states, at +2, +1, 0, −1, −2 and −3, (0/−2) lies 1.21 eV below the conduction-band bottom, and the uncounted state at a charge of −3 misses being stable by 0.31 eV."]}, "run_times": {"this_property": ["Our DFT code, r²SCAN single point (68 atoms, 12 k-points): 10 s on 16 vCPUs (AMD EPYC).", "Our DFT code, HSE06 single point with band energies (68 atoms, 6 k-points, bands at 1 k-point): 4.4 min on 32 vCPUs (Intel Xeon).", "Our DFT code, r²SCAN single point with band energies (68 atoms, 3×3×3 k-mesh, bands at 4 k-points): 13 s on 16 vCPUs (AMD EPYC).", "Our DFT code, r²SCAN DFPT Γ-point phonons, permittivity and Born charges with their ground state (68 atoms, 12 k-points, further k-points of its own for the field's response): 5.4 min on 16 vCPUs (AMD EPYC).", "pydefect, finite-size charge corrections, 28 runs: 2 to 5 s each on 4 vCPUs (AMD EPYC), summing to 83 s.", "Its runs, timed or not, include those on the perfect crystal, and any on an element, but not those behind its hull of competing phases."]}}